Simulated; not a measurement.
{"formula": "C18H10BF2N3", "space_group": "P-1", "property": "band gap", "method": {"name": "HSE06, without phonons or spin–orbit coupling, but for the values that name the coupling", "program": "dft", "known_error": ""}, "notes": ["Coordinates of k are in the reciprocal axes of the conventional cell."], "structure": {"cell": {"a": 7.17, "b": 9.019, "c": 11.394, "alpha": 80.47, "beta": 71.76, "gamma": 68.66}, "sites": [["C", "2i", 0.1956, 0.3342, 0.0383], ["C", "2i", 0.2107, 0.2753, 0.9295], ["C", "2i", 0.2064, 0.2389, 0.1489], ["C", "2i", 0.2359, 0.6244, 0.6271], ["C", "2i", 0.236, 0.4979, 0.5707], ["C", "2i", 0.2287, 0.08, 0.1479], ["C", "2i", 0.237, 0.113, 0.9253], ["C", "2i", 0.2437, 0.7637, 0.5583], ["C", "2i", 0.2415, 0.0234, 0.0373], ["C", "2i", 0.2469, 0.5172, 0.4472], ["C", "2i", 0.2464, 0.9416, 0.2358], ["C", "2i", 0.2511, 0.7797, 0.4326], ["C", "2i", 0.2495, 0.9255, 0.3592], ["C", "2i", 0.2545, 0.0521, 0.4142], ["C", "2i", 0.2651, 0.0279, 0.8232], ["C", "2i", 0.2661, 0.8611, 0.0541], ["C", "2i", 0.2965, 0.8662, 0.8398], ["C", "2i", 0.296, 0.7784, 0.9551], ["H", "2i", 0.1783, 0.4584, 0.039], ["H", "2i", 0.2036, 0.3544, 0.8472], ["H", "2i", 0.1999, 0.2914, 0.2296], ["H", "2i", 0.2275, 0.3866, 0.6204], ["H", "2i", 0.2308, 0.6124, 0.7241], ["H", "2i", 0.2424, 0.8644, 0.599], ["H", "2i", 0.2511, 0.4226, 0.3982], ["H", "2i", 0.2658, 0.0886, 0.7325], ["H", "2i", 0.3288, 0.8003, 0.7606], ["H", "2i", 0.3254, 0.6514, 0.9613], ["B", "2i", 0.2783, 0.6488, 0.2376], ["N", "2i", 0.2549, 0.6537, 0.3792], ["N", "2i", 0.2608, 0.1535, 0.4623], ["N", "2i", 0.2638, 0.8146, 0.1779], ["F", "2i", 0.1201, 0.6021, 0.2261], ["F", "2i", 0.4701, 0.5352, 0.1867]], "relaxed_in": "r²SCAN+rVV10", "starting_structure": "a measured one from the Crystallography Open Database"}, "values": {"band_gap_eV": 2.02, "gap_type": "direct", "valence_top_at": "zone-boundary point k = (0.5, 0.5, 0.5)", "conduction_bottom_at": "zone-boundary point k = (0.5, 0.5, 0.5)", "least_direct_gap_eV": 2.02, "band_gap_with_spin_orbit_eV": 2.02}, "ground_state": {"method": "r²SCAN+rVV10", "program": "dft", "energy_above_hull_meV_per_atom": 219, "band_gap_eV": 1.51, "magnetic_order": "none"}, "notes_on_the_results": {"notes": ["The valence bands are as high at a point near k = (0.56, 0.29, 0.32), to within 0.01 eV.", "Spin–orbit coupling doesn't change the gap in r²SCAN on this structure, and so is taken not to change HSE06's.", "The remaining notes are on the crystal's structure and ground state.", "Its volume ends 6% smaller than in the measured structure from which it began. The calculation leaves out thermal and zero-point expansion."]}, "run_times": {"this_property": ["HSE06 single point with band energies (68 atoms, 18 k-points, bands at 7 k-points): 1.7 min on 32 vCPUs (Intel Xeon).", "r²SCAN single point, 2 runs (68 atoms): 21 s (18 k-points) and 69 s (72 k-points) on 16 vCPUs (Intel Xeon).", "r²SCAN single point with band energies, 3 runs (68 atoms, 18 k-points): from 27 s (bands at 15 k-points) to 40 s (bands at 94 k-points) on 16 vCPUs (Intel Xeon), summing to 98 s.", "r²SCAN+SOC single point with band energies (68 atoms, 18 k-points, with a search for the band edges over many further k-points): 49 s on 16 vCPUs (Intel Xeon).", "Together these used 2.0 vCPU-hours.", "Of these, the runs added for a study of the band edges with spin–orbit coupling (methods run: r²SCAN, r²SCAN+SOC) used 63 vCPU-minutes.", "A calculation may also rest on runs that weren't added for it."]}}